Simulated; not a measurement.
{"formula": "OsF5", "space_group": "P2_1/c", "property": "orbital make-up of the electronic states", "method": {"name": "r²SCAN+rVV10, with Löwdin's projections of the states", "program": "our DFT code", "known_error": "In our tests on 61 crystals, our DFT code and VASP agreed within 0.05 eV on a centre and 1 point on a share nine times in ten, but another choice of orbitals often changes a share by 10 to 60% of itself, and typically moves a centre by 0.1 eV, or by 0.3 for an early metal's d and 0.7 for a metal's p."}, "notes": ["Our DFT code projects the states on free atoms' orbitals, made orthogonal by Löwdin's method, and our own script averages over energy, so counts and shares are approximate.", "A shell's centre is the mean energy of the middle 80% of its filled states, over all its element's atoms, and its marks are the means around their 10% and 90% points. Its count includes its share of the bonds, so a formally empty shell has one too.", "What a shell has below the lowest energy that is counted, as in the 2s bands of N, O and F, is left out, so its count can be short.", "Energies are from the valence-band top, and states are counted down to −12 eV. A shell may have gaps between its marks, so its centre is a mean and needn't be a level. Weight in a distant band can pull a mark far out, and the centre too.", "The shares of the highest filled and the lowest empty state are means over any states that are degenerate with them. Those within 0.3 eV can differ, since a flatter band nearby can outweigh that state.", "The rest of the states lies in shells that aren't named, such as most elements' outer s, or in no orbital, as between the atoms. Most metals' empty p shells aren't projected on, so their neighbours' counts and shares take in part of that weight.", "These states are calculated without spin–orbit coupling, which would split Os 5d.", "The remaining notes are on the crystal's structure and ground state.", "Without a U, the gap in r²SCAN+rVV10 of a compound with moments on an open d shell can be several times too narrow.", "With spin–orbit coupling a gap in r²SCAN+rVV10 is usually too narrow, so it needn't be nearer the real one than the gap without.", "The magnetic orders were compared without spin–orbit coupling, which is strong on Os, and can change which is lowest.", "r²SCAN+rVV10 can choose the wrong magnetic order, or give one to a crystal that really has none."], "caution": "The crystal's structure or ground state is in some doubt; see the notes after the results.", "values": {"filled_shells": {"Os 5d": {"electrons_per_atom": 5.0, "centre_eV": -4.44, "lower_mark_eV": -7.6, "upper_mark_eV": -0.1}, "F 2p": {"electrons_per_atom": 5.4, "centre_eV": -4.32, "lower_mark_eV": -7.0, "upper_mark_eV": -2.3}}, "shares_within_0.3_eV_of_the_valence_band_top_percent": {"Os 5d": 52, "F 2p": 47, "the rest": 1}, "shares_within_0.3_eV_of_the_conduction_band_bottom_percent": {"Os 5d": 70, "F 2p": 28, "the rest": 2}, "shares_of_the_highest_filled_state_percent": {"Os 5d": 50, "F 2p": 49, "the rest": 1}, "shares_of_the_lowest_empty_state_percent": {"Os 5d": 71, "F 2p": 27, "the rest": 2}}, "structure": {"cell": {"a": 5.315, "b": 9.738, "c": 12.173, "beta": 99.02}, "sites": [["Os", "4e", 0.0023, 0.2426, 0.4974], ["Os", "4e", 0.3142, 0.5011, 0.7052], ["F", "4e", 0.022, 0.5776, 0.7468], ["F", "4e", 0.0949, 0.6677, 0.1406], ["F", "4e", 0.0977, 0.1606, 0.1443], ["F", "4e", 0.1957, 0.0945, 0.5496], ["F", "4e", 0.2073, 0.59, 0.5552], ["F", "4e", 0.2792, 0.1674, 0.9529], ["F", "4e", 0.2822, 0.6716, 0.9514], ["F", "4e", 0.3965, 0.0867, 0.3386], ["F", "4e", 0.415, 0.5799, 0.3505], ["F", "4e", 0.5011, 0.6542, 0.7503]], "relaxed_in": "r²SCAN+rVV10", "starting_structure": "a calculated one from the Materials Project"}, "ground_state": {"method": "r²SCAN+rVV10", "program": "our DFT code", "energy_above_hull_meV_per_atom": 0, "magnetic_order": "ferrimagnetic"}, "notes_on_the_results": {"notes": ["The remaining notes are on the crystal's structure and ground state.", "Its opposed Os moments are equal, as in an antiferromagnet, and it counts as ferrimagnetic only because no symmetry relates their sites.", "The ground state's band edges weren't searched for again with spin–orbit coupling, so its gap with that may be too wide."]}, "run_times": {"this_property": ["Our DFT code, r²SCAN+rVV10 single point with density of states (48 atoms, 45 k-points, 330-point k-mesh for the density of states, spin-polarised): 4.4 min on 16 vCPUs (AMD EPYC)."]}}